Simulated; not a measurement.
{"formula": "CuInS2", "space_group": "I-42d", "property": "point defect", "of": {"defect": "S vacancy"}, "method": {"name": "HSE06 supercell at one k-point, with the atoms held where r²SCAN left them after a search in PBEsol, and corrected for its size", "program": "VASP 6.6.1, with our DFT code for the band gap and the permittivities, and pydefect 0.10.1 for the correction", "known_error": "Seven anion vacancies' levels were 0.5 eV from measured ones on average."}, "notes": ["The remaining notes are on the crystal's structure and ground state.", "r²SCAN puts Cu's and Ag's filled d levels too high, so such a compound's gap is typically 0.6 to 1.1 eV too narrow, and can close."], "caution": "Some of these results are doubtful; see the notes after them.", "values": {"host_band_gap_eV": 1.19, "stable_charges": [0], "transition_levels": []}, "structure": {"cell": {"a": 5.522, "c": 11.131}, "sites": [["Cu", "4a", 0, 0, 0], ["In", "4b", 0, 0, 0.5], ["S", "8d", 0.2217, 0.25, 0.125]], "relaxed_in": "r²SCAN", "starting_structure": "a measured one from the Crystallography Open Database"}, "ground_state": {"method": "r²SCAN", "program": "our DFT code", "energy_above_hull_meV_per_atom": 0, "magnetic_order": "none"}, "notes_on_the_results": {"notes": ["Charges from +2 to −2 were calculated, in a supercell of 48 atoms whose images lie 10.4 Å apart. There, at one mean-value k-point, away from Γ, VASP relaxed twelve defect structures with PBEsol, and then, with r²SCAN, the best at each charge that the defect held. A relaxation stops, often at its first step in the second functional, once it is predicted to gain under 4 meV more in the first or 8 meV in the second, and that gain is counted. One that runs out of steps may have up to 50 meV left. The size correction (after Kumagai and Oba) uses a static permittivity of 11.0 to 11.5 by axis, from our DFT code's perturbation theory with r²SCAN. That functional gives this crystal a direct gap of only 0.36 eV, so the permittivity is a rough one, from a coarse k-mesh that avoids the points of high symmetry.", "VASP then ran HSE06 on two of the defect's structures and on the perfect cell, with the atoms held. Those are the states that were stable in r²SCAN or might become so, and the hybrid hasn't tested any other charge. The valence-band top is the perfect cell's highest level, moved by r²SCAN's step from its k-point to the true top, and the gap of 1.2 eV is HSE06's by our DFT code.", "The defect is neutral at every Fermi level, with no level found in the gap. No positive state was found to be stable in the gap. No negative state was found to be stable in the gap.", "Counting from the valence-band top, the study from r²SCAN's energies, in the same gap, has no level in the gap.", "At a charge of 0, its 2 nearest Cu (at first 2.31 Å away) move about 0.55 Å outwards, and its 2 nearest In (at first 2.49 Å away) move about 0.45 Å inwards."]}, "run_times": {"this_property": ["Our DFT code, r²SCAN single point (8 atoms, 75 k-points): 6 s on 4 vCPUs (AMD EPYC).", "Our DFT code, HSE06 single point (8 atoms, 5×5×5 k-mesh): 32 s on 16 vCPUs (AMD EPYC).", "Our DFT code, r²SCAN single point with band energies (8 atoms, 147 k-points, bands at 4 k-points): 9 s on 4 vCPUs (AMD EPYC).", "Our DFT code, r²SCAN DFPT permittivity and Born charges with their ground state (8 atoms, 75 k-points): 8.7 min on 4 vCPUs (AMD EPYC).", "Our DFT code, r²SCAN DFPT Γ-point phonons with their ground state (8 atoms, 75 k-points): 4.8 min on 16 vCPUs (AMD EPYC).", "pydefect, finite-size charge corrections, 12 runs: 2 to 3 s each on 4 vCPUs, summing to 30 s.", "Its runs, timed or not, include those on the perfect crystal, and the semilocal search for the defect's structures."]}}